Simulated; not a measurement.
{"formula": "Zn2GaSbO6", "space_group": "R3", "property": "lattice thermal conductivity", "of": {"temperature_K": 300}, "method": {"name": "the phonons' Boltzmann equation with three-phonon, four-phonon and isotope scattering, and wave-like tunnelling between branches, on forces from r²SCAN", "program": "The DFT code, phono3py 4.13 and FourPhonon 1.3, with our own scripts for the force constants", "known_error": "In our test of r²SCAN near 300 K on 44 crystals that are bonded in three dimensions, it lay typically 13% above single crystals' measured values and 50% above polycrystals', and one in ten was off by a factor of 2."}, "notes": ["The crystal is taken as perfectly ordered, and any mixing of its elements on one kind of site, as in a solid solution, would usually lower the conductivity, and greatly if their masses differ widely.", "The conductivity is a mean over directions, for the perfect lattice as it is at 0 K, whether or not that survives to this temperature.", "The force constants were fitted to the forces in 142 randomly displaced supercells, with Born charges found by perturbation theory with r²SCAN.", "The strongest bonds set the cubic forces' share, which says little of a loosely held atom.", "The carriers' medians are weighted by the heat that each mode carries, and that of the free path needn't be the product of the other two. These medians follow whichever modes still carry the heat, so more scattering can raise them.", "Branches are counted from the lowest at each wavevector.", "The phonons' mesh has 1,089 wavevectors, and a listed mode's share of the heat is that of all its equivalent wavevectors together. The modes nearest Γ also stand for the longer waves that the mesh misses, so their shares, and those of the lowest frequencies, depend on the mesh.", "Tunnelling between branches is in the conductivity, and is left out of the shares of the heat and of the medians.", "An element's sites are numbered in the order in which the structure lists them.", "Wavevectors q are in the reciprocal axes of the conventional cell.", "The values leave out spin–orbit coupling.", "The remaining notes are on the crystal's structure and ground state.", "The gap of an oxide of Zn, Cd, In or tetravalent Sn in r²SCAN is often half the real one."], "structure": {"cell": {"a": 5.153, "c": 13.606}, "sites": [["Zn", "3a", 0, 0, 0], ["Zn", "3a", 0, 0, 0.4988], ["Ga", "3a", 0, 0, 0.2207], ["Sb", "3a", 0, 0, 0.7173], ["O", "9b", 0.0441, 0.3502, 0.7903], ["O", "9b", 0.0438, 0.6926, 0.2902]], "relaxed_in": "r²SCAN", "starting_structure": "a calculated one from the Alexandria database"}, "values": {"conductivity_W_per_m_K": 7.0, "conductivity_by_axis_W_per_m_K": {"a": 6.8, "b": 6.8, "c": 7.4}, "isotopically_pure_conductivity_W_per_m_K": 7.0, "conductivity_in_100_nm_grains_W_per_m_K": 4.3, "conductivity_by_axis_within_one_100_nm_grain_W_per_m_K": {"a": 4.3, "b": 4.3, "c": 4.2}, "frequency_below_which_heat_is_carried_in_100_nm_grains_cm-1": {"50%": 86, "90%": 250}, "percent_of_heat_by_the_lowest_three_branches_in_100_nm_grains": 65, "lattice_thermal_diffusivity_mm2_per_s": 2.3, "isochoric_heat_capacity_MJ_per_m3_K": 3.04, "heat_carriers": {"median_free_path_nm": 58, "median_speed_km_per_s": 3.6, "median_lifetime_ps": 13, "percent_of_heat_capacity_that_carries_half_the_heat": 0.36}, "frequency_below_which_heat_is_carried_cm-1": {"50%": 64, "90%": 193}, "percent_of_heat_by_frequency_cm-1": {"0 to 50": 34, "50 to 100": 41, "100 to 150": 8, "150 to 200": 8, "200 to 250": 3, "250 to 300": 2, "over 300": 4}, "percent_of_heat_by_branch": {"1": 16, "2": 33, "3": 30, "4": 3, "5": 1, "6": 1, "7 to 30": 16}, "modes_that_carry_the_most_heat": [{"branch": 3, "at": "q = (1/11, 0, 0)", "equivalent_wavevectors": 6, "frequency_cm-1": 50, "speed_km_per_s": 7.2, "lifetime_ps": 38, "percent_of_heat": 10.3}, {"branch": 3, "at": "q = (0, 0, 1/3)", "equivalent_wavevectors": 2, "frequency_cm-1": 54, "speed_km_per_s": 6.5, "lifetime_ps": 69, "percent_of_heat": 7.3}, {"branch": 2, "at": "q = (1/11, 0, 0)", "equivalent_wavevectors": 6, "frequency_cm-1": 26, "speed_km_per_s": 3.8, "lifetime_ps": 70, "percent_of_heat": 5.5}, {"branch": 2, "at": "q = (1/11, 0, 1/3)", "equivalent_wavevectors": 6, "frequency_cm-1": 41, "speed_km_per_s": 3.7, "lifetime_ps": 65, "percent_of_heat": 5.0}, {"branch": 2, "at": "q = (0, 1/11, 1/3)", "equivalent_wavevectors": 6, "frequency_cm-1": 40, "speed_km_per_s": 3.6, "lifetime_ps": 44, "percent_of_heat": 3.3}, {"branch": 3, "at": "q = (1/11, 0, 1/3)", "equivalent_wavevectors": 6, "frequency_cm-1": 71, "speed_km_per_s": 6.3, "lifetime_ps": 13, "percent_of_heat": 2.9}, {"branch": 3, "at": "q = (0, 1/11, 1/3)", "equivalent_wavevectors": 6, "frequency_cm-1": 69, "speed_km_per_s": 6.2, "lifetime_ps": 12, "percent_of_heat": 2.5}, {"branch": 1, "at": "q = (1/11, 0, 0)", "equivalent_wavevectors": 6, "frequency_cm-1": 22, "speed_km_per_s": 3.3, "lifetime_ps": 36, "percent_of_heat": 2.1}], "heat_capacity_weighted_anharmonic_linewidth_percent_of_frequency": 2.4, "cubic_forces_at_classical_thermal_displacements_percent_of_harmonic": 15, "four_phonon_percent_of_heat_carrying_phonons_scattering": 12, "tunnelling_percent_of_conductivity": 7}, "ground_state": {"method": "r²SCAN", "program": "dft", "energy_above_hull_meV_per_atom": 42, "magnetic_order": "none"}, "notes_on_the_results": {"notes": ["The conductivity would be 13% higher without four-phonon scattering, and unchanged in the relaxation-time approximation.", "Our own correction for the longest sound waves, which phono3py's mesh samples poorly, gives 17% of the conductivity.", "The grains' walls are taken to scatter every phonon. The conductivity in grains includes 0.46 W/(m K) of tunnelling, which was calculated again with the walls' scattering added to the modes' widths. The values by axis within one grain include tunnelling.", "Tunnelling isn't calculated again for the mean values without four-phonon scattering and with one isotope of each element, but is held at 0.45 W/(m K).", "By the fitted force constants, the lowest optical mode at Γ is 112 cm⁻¹, moving the atoms mostly along c, with 82% of its kinetic energy on Zn (68% on Zn1 and 15% on Zn2) and 11% on Sb; and the lowest mode of the waves that double the cell, at q = (0, 1/2, 1), is 94 cm⁻¹, with 59% of its kinetic energy on Zn (37% on Zn1 and 21% on Zn2), 18% on Sb, 12% on O and 11% on Ga. A mode can be low because its atoms are heavy, so these shares needn't show which atom is held most loosely.", "A separate calculation of its harmonic spectrum, by frozen waves, found no imaginary mode at its own wavevectors."]}, "run_times": {"this_property": ["Drawing of randomly displaced supercells: 2 s on 4 vCPUs (AMD EPYC).", "r²SCAN single point, 124 runs: from 9 s (30 atoms, 9 k-points) to 22 s (50 atoms, 9 k-points) on 4 vCPUs (AMD EPYC), summing to 31 min.", "r²SCAN single point, 22 runs (50 atoms, 12 k-points): 6 to 12 s each on 16 vCPUs, summing to 3.3 min.", "r²SCAN DFPT permittivity and Born charges with their ground state (10 atoms, 162 k-points, further k-points of its own for the field's response): 25 s on 16 vCPUs (AMD EPYC).", "phono3py and FourPhonon, phonon Boltzmann transport with three-phonon scattering and randomly sampled four-phonon processes, after a fit of force constants to given forces (10 atoms, 1,089 three-phonon q-points): 4.1 min on 16 vCPUs (AMD EPYC).", "Together these used 4.2 vCPU-hours."]}}